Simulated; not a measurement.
{"formula": "TlBiS2", "space_group": "R-3m", "property": "the band gap in LAK, TASK, mTASK or HLE17, semilocal stand-ins for a hybrid", "method": {"name": "a meta-GGA made for gaps, starting from the crystal as relaxed in r²SCAN+rVV10", "program": "VASP 6.6.1", "settings": {"functional": "mTASK"}, "run_in": "mTASK", "in_general": "Each meta-GGA is self-consistent on the ground state's structure and magnetic order, without spin–orbit coupling. In our tests against measured gaps, mean errors for s–p semiconductors and wide-gap insulators were: TASK +0.1 and −0.5 eV, mTASK +0.4 and +0.5, LAK −0.2 and −2.4, HLE17 −0.3 and −1.7, and r²SCAN −0.6 and −2.5. All were low for oxides with empty d shells, and TASK averaged −0.7 in oxides and fluorides. VASP gives the levels, and our own scripts find the band edges. Any check in GPAW calls Libxc through a wrapper of our own for LAK and HLE17, and makes some of its PAW files afresh.", "caveats": ["With Tl, Pb or Bi, mTASK's gaps lay 1.0 eV over the measured ones on average in our six tests, partly for want of spin–orbit coupling."]}, "notes": ["With Tl, Pb or Bi, mTASK's gaps lay 1.0 eV over the measured ones on average in our six tests, partly for want of spin–orbit coupling."], "structure": {"cell": {"a": 4.095, "c": 22.098}, "sites": [["Tl", "3a", 0, 0, 0], ["Bi", "3b", 0, 0, 0.5], ["S", "6c", 0, 0, 0.2376]], "relaxed_in": "r²SCAN+rVV10", "starting_structure": "a measured one from the Crystallography Open Database"}, "values": {"band_gap_in_mTASK_in_eV": 1.48, "excess_of_the_least_direct_gap_over_the_band_gap_in_mTASK_in_eV": 0}, "notes_on_the_results": {"notes": ["Band gap in mTASK, by VASP, on the structure that r²SCAN+rVV10 gave: 1.48 eV, direct, at Γ.", "Band gap in r²SCAN+rVV10 itself, by our DFT code in the ground state: 0.60 eV, direct, at Γ."]}, "run_times": {"this_calculation": ["VASP, mTASK ground state and band-edge search (4 atoms, 196 k-points): 69 s on 16 vCPUs (Intel Xeon)."]}}